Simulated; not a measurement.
{"formula": "Sr2Rh4GeAs3", "space_group": "P-4m2", "property": "plasma frequency and Fermi velocity", "method": {"name": "r²SCAN", "program": "The DFT code and BoltzTraP2 26.3.1", "known_error": "In our tests on 28 metals, its plasma frequencies missed the measured ones by 13% in the median and were mostly too high, most of all in the magnets Fe and FeSn, at 1.7 and 2.6 times the measured."}, "notes": ["BoltzTraP2 interpolated the bands from 680 irreducible k-points. The sums over the Fermi surface are at 300 K, without spin–orbit coupling. The plasma frequency is Drude's, unscreened. All electrons are taken to have one mean free path λ, which isn't calculated. Correlations that make electrons heavier are left out."], "structure": {"cell": {"a": 4.276, "c": 10.186}, "sites": [["Sr", "2g", 0, 0.5, 0.2553], ["Rh", "1a", 0, 0, 0], ["Rh", "1b", 0.5, 0.5, 0], ["Rh", "2g", 0, 0.5, 0.6225], ["Ge", "1c", 0.5, 0.5, 0.5], ["As", "1d", 0, 0, 0.5], ["As", "2g", 0, 0.5, 0.8676]], "relaxed_in": "r²SCAN", "starting_structure": "a calculated one from the Alexandria database"}, "values": {"plasma_frequency_eV": 3.64, "rms_fermi_velocity_1e5_m_per_s": 4.52, "resistivity_times_mean_free_path_1e-16_ohm_m2": 17.8, "lowest_plasma_frequency_eV": 2.18, "highest_plasma_frequency_eV": 4.19, "resistivity_times_mean_free_path_along_best_axis_1e-16_ohm_m2": 13.5, "resistivity_times_mean_free_path_along_worst_axis_1e-16_ohm_m2": 49.9}, "ground_state": {"method": "r²SCAN", "program": "dft", "energy_above_hull_meV_per_atom": 60, "magnetic_order": "none"}, "notes_on_the_results": {"notes": ["The plasma frequency is 4.19 eV in the ab plane and 2.18 along c, with a root mean square of 3.64. On their own k-mesh, these sums have 0.46 states per eV and atom at the Fermi level.", "The resistivity times λ is 13.5 × 10⁻¹⁶ Ω m² in the ab plane and 49.9 along c, with a harmonic mean of 17.8."]}, "run_times": {"this_property": ["r²SCAN single point with band energies (10 atoms, 256 k-points, bands at 50 k-points): 42 s on 4 vCPUs (AMD EPYC).", "r²SCAN single point with band energies, 6 runs (10 atoms, 256 k-points): from 15 s (bands at 126 k-points) to 1.7 min (bands at 320 k-points) on 16 vCPUs, summing to 4.0 min.", "BoltzTraP2, band interpolation and Boltzmann transport, 4 runs (10 atoms, 9 bands): from 4 s (50 irreducible k-points) to 7 s (680 irreducible k-points) on 4 vCPUs (Intel Xeon), summing to 19 s.", "Together these used 68 vCPU-minutes."]}}